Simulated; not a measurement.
{"formula": "RaTeO3", "space_group": "P2_1/m", "property": "relaxed structure and formation energy", "method": {"name": "r²SCAN", "program": "our DFT code", "known_error": "On oxides and halides in our tests, it missed measured formation enthalpies by 0.07 eV per atom and volumes by 1% on average."}, "notes": ["A learned potential took the relaxation's first steps, and DFT finished it. No distortion of lower symmetry was looked for, except any that an order of spins or orbitals brings, so the crystal may be unstable against one.", "The values with spin–orbit coupling rest on a further run, with no atom moved. All the others leave it out. In our tests on six compounds, our DFT code and VASP differed by 0.01 eV per atom on average in the coupling's effect on the formation energy.", "The hull is built from a list of measured and predicted phases of these elements, in the same method. Most of those were relaxed by a learned potential and then loosely by DFT, which in a few left the potential's cell as it was.", "A label such as O1 counts that element's sites, in the structure's order.", "The formation energy is relative to bcc Ra, trigonal Te and O₂ molecules.", "Nearly all the compounds of Ra from which the hull is built are copies of like elements' compounds, so a missing competing phase is likelier than usual.", "Radium has no stable isotope, so this crystal is radioactive.", "The gap in r²SCAN is typically 20 to 30% too narrow, by our tests."], "structure": {"cell": {"a": 4.775, "b": 6.031, "c": 7.269, "beta": 106.75}, "sites": [["Ra", "2e", 0.1591, 0.25, 0.3066], ["Te", "2e", 0.4318, 0.25, 0.8487], ["O", "2e", 0.8359, 0.25, 0.8854], ["O", "4f", 0.3243, 0.0154, 0.6749]], "relaxed_in": "r²SCAN", "before_relaxation": {"source": "a guess, made by putting other elements into another crystal's structure, with its cell estimated from like compounds, by learned potentials and a fit to DFT's volumes", "space_group": "P2_1/m", "cell": {"a": 4.759, "b": 6.051, "c": 7.298, "beta": 106.22}, "sites": [["Ra", "2e", 0.1604, 0.25, 0.3128], ["Te", "2e", 0.4325, 0.25, 0.8425], ["O", "2e", 0.8383, 0.25, 0.8729], ["O", "4f", 0.3213, 0.0158, 0.6655]]}}, "values": {"formation_energy_eV_per_atom": -2.048, "energy_above_hull_meV_per_atom": 0, "cohesive_energy_eV_per_atom": 4.5, "band_gap_eV": 3.31, "gap_is_direct": false, "least_direct_gap_eV": 3.37, "density_g_per_cm3": 6.65, "volume_Å3_per_atom": 20.04, "magnetic_order": "none", "formation_energy_with_spin_orbit_eV_per_atom": -2.036, "band_gap_with_spin_orbit_eV": 3.3, "least_direct_gap_with_spin_orbit_eV": 3.35, "dimensions_of_bonding": 3, "is_polar": false, "nearest_neighbours_Å": {"Te–O": 1.87, "Ra–O": 2.84}, "neighbours": {"Ra": "9 O at 2.84 to 3.33 Å", "Te": "3 O at 1.87 Å [TeO₃ trigonal pyramid]", "O1": "1 Te at 1.87 Å and 3 Ra (1 at 3.01 and 2 at 3.33 Å)", "O2": "1 Te at 1.87 Å and 3 Ra (1 at 2.84, 1 at 2.91 and 1 at 2.93 Å)"}, "lowest_mixture_of_other_formulas": [{"formula": "Ra3(Te3O8)(TeO3)", "space_group": "P-1", "share_of_atoms": 0.771, "formation_energy_eV_per_atom": -1.897, "structure_is_by_analogy": true}, {"formula": "Ra3TeO6", "space_group": "P2_1/c", "share_of_atoms": 0.214, "formation_energy_eV_per_atom": -2.363, "structure_is_by_analogy": true}, {"formula": "RaTe", "space_group": "Fm-3m", "share_of_atoms": 0.014, "formation_energy_eV_per_atom": -2.006, "structure_is_by_analogy": true}], "energy_above_that_mixture_meV_per_atom": -49}, "notes_on_the_results": {"notes": ["Through its 9 O, Ra shares edges with 8 Ra and 3 Te, and corners with 2 Ra and 3 Te. Through its 3 O, Te shares edges with 3 Ra, and corners with 3 Ra.", "Another structure of this formula, one built by analogy with a form of BaTeO₃, in space group Pnma, lies 11 meV per atom above the crystal.", "The relaxed crystal is itself among the listed phases, one built by analogy with a form of BaTeO₃.", "No moments survive from a start with parallel spins.", "The band gap is indirect, from a point near k = (0.5, 0.37, −0.5) to the zone-boundary point k = (0.5, 0, 0). The least direct gap lies at a point near k = (0.5, 0.13, −0.49). Here k is in the reciprocal axes of the conventional cell."]}, "run_times": {"relaxation_and_ground_state": ["The learned potential PET-MAD, first guess at the structure, which DFT may not use (10 atoms): 13 s on 4 vCPUs (Intel Xeon).", "Our DFT code, r²SCAN single point, 3 runs (10 atoms): from 19 s (36 k-points) to 84 s (54 k-points, spin-polarised) on 4 vCPUs (Intel Xeon), summing to 2.4 min.", "Our DFT code, r²SCAN relaxation (10 atoms, 54 k-points, 8 steps): 40 s on 4 vCPUs (AMD EPYC).", "Our DFT code, r²SCAN single point with band energies (10 atoms, 48 k-points, bands at 121 k-points): 6 s on 16 vCPUs (AMD EPYC).", "Our DFT code, r²SCAN single point with band energies, 2 runs (10 atoms, 48 k-points): 8 s (bands at 30 k-points) and 11 s (bands at 60 k-points) on 4 vCPUs (AMD EPYC).", "Our DFT code, r²SCAN+SOC single point with band energies (10 atoms, 36 k-points, bands at 15 k-points): 16 s on 16 vCPUs (AMD EPYC).", "Together these used 20 vCPU-minutes."]}}